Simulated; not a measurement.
{"material": "amorphous Ge₀.₉In₀.₁O₁.₉₅ on InGaP₂", "family": "amorphous insulators on silicon, germanium and other cubic channels", "design": {"channel": "InGaP2", "host": "Ge", "guest": "In", "share": 0.1, "nitrogen": 0}, "what": "one periodic stack of amorphous Ge₀.₉In₀.₁O₁.₉₅ and InGaP₂(001), with two interfaces", "formula": "Ga24In28Ge41O100P40", "method": "A stack is periodic, with two abrupt interfaces on InGaP₂(001), and has no native oxide, interlayer, hydrogen or fixed charge. Both of the channel's faces end in Ga and In. The insulator has just enough extra anions to take the electrons of the faces' cut bonds. The channel is an unstrained, ordered cell of eight atoms, and not a random alloy. The insulator was melted and quenched between the faces by the learned potential PET-MAD, with every mass set to 25 u, under restraints that keep the channel whole, its back bonds free of anions, the anions apart and the film unpolarised. Then r²SCAN relaxed it for up to about eight steps at one k-point, with the channel's inner planes held, and lined up the two sides by the potentials at their atoms. The insulator's edges are medians over 6 cells of the glass alone, which PET-MAD quenched and r²SCAN relaxed. They are from PBE0 with 1/ε∞ of exact exchange, in one snapshot of PET-MAD's zero-point and 300 K vibrations. The channel's edges are HSE06's at r²SCAN's lattice, with the valence edge raised as spin–orbit coupling raises r²SCAN's. The code is our DFT code, but for the channel's lattice and spin–orbit shift and the glass's ε∞, which are VASP's.", "check_against_measurements": {"summary": "This method failed its check, against internal photoemission from one group on 12 channels and photoemission from seven groups on silicon. Between channels, a change in the insulator's conduction edge over the channel's valence edge was 0.68 eV off (root mean square), where 0.5 was allowed and predicting no change gives 0.70. A change of insulator was 0.69 eV off for electrons, against 0.64, and 0.87 for holes, against 0.92. Without silica, both were about twice as far off as predicting no change. Against internal photoemission, the conduction edges of insulators other than silica lay 0.5 eV too low on silicon, on average, and 0.5 eV too high on germanium. Barriers for holes were 0.7 eV too high on average, and Al₂O₃'s and HfO₂'s on silicon 0.9 to 2.3 eV too high. Nine of the alloy channels weren't compared, SiGe among them. The channel's gap, which the barrier for electrons subtracts, is unchecked, as are the density, the permittivity and the bonds.", "properties": {}}, "caveats": ["The potential feels no long-range field, and it sets where the ions near the interface end up, and so the interface's dipole. Melting eight pairs again in r²SCAN moved their mean barriers by up to 0.7 eV, and the standard errors leave that out.", "A stack has a gap if r²SCAN gives it over 0.3 eV at its one k-point. The others are averaged in, and the mean is unsound if they are the majority.", "By our own rule, a cell is partly crystallised if its cations' strongest Bragg peak is over half a perfect crystal's. Glassy ones have 0.15 to 0.4 of it, and some lie between.", "The hybrid's gaps of these glasses can miss those of real films by about 2 eV either way. Silica's is 9.9 eV against a measured 8.9 (Afanas'ev and Stesmans, 2000)."], "this_stack": {"electron_barrier_ev": 1.341, "hole_barrier_ev": 3.188, "r2scan_gap_at_one_k_point_ev": 1.488}, "mean_of_all_stacks": {"electron_barrier_ev": 0.846, "hole_barrier_ev": 3.683, "percent_with_a_gap": 70.0}, "partly_crystallised": false, "strongest_bragg_peak_of_the_cations": 0.19, "mean_atom_of_the_channel_faces": {"bonds_to_insulator_anions": 2.438, "bonds_to_insulator_cations": 0.188, "bonds_along_the_face": 0.0, "share_with_under_four_bonds": 0.0}, "largest_force_left_ev_angstrom": 0.06, "quench_ps": 14.4, "structure_from_learned_potential": {"lattice_angstrom": [[11.355, 0.0, 0.0], [0.0, 11.355, 0.0], [0.0, 0.0, 32.174]], "sites_fractional": [["Ga", 0.9987, 0.9802, 0.4293], ["In", 0.2036, 0.2162, 0.4346], ["Ga", 0.0201, 0.5224, 0.4474], ["In", 0.2552, 0.7454, 0.4356], ["Ga", 0.4656, 0.0015, 0.4436], ["In", 0.8021, 0.2891, 0.4611], ["Ga", 0.4931, 0.4906, 0.433], ["In", 0.7564, 0.761, 0.4403], ["P", 0.1037, 0.3773, 0.396], ["P", 0.3778, 0.1316, 0.396], ["P", 0.1201, 0.8632, 0.3883], ["P", 0.3844, 0.6209, 0.391], ["P", 0.6291, 0.3608, 0.4032], ["P", 0.8822, 0.1351, 0.4022], ["P", 0.6028, 0.8805, 0.402], ["P", 0.8887, 0.6242, 0.3994], ["Ga", 0.9943, 0.2498, 0.3527], ["In", 0.2524, 0.0005, 0.3506], ["Ga", 0.9953, 0.7437, 0.3509], ["In", 0.2442, 0.4928, 0.3518], ["Ga", 0.5049, 0.2524, 0.3544], ["In", 0.7459, 0.0038, 0.3565], ["Ga", 0.502, 0.7525, 0.3527], ["In", 0.7497, 0.496, 0.3554], ["P", 0.1144, 0.125, 0.3088], ["P", 0.3856, 0.375, 0.3088], ["P", 0.1144, 0.625, 0.3088], ["P", 0.3856, 0.875, 0.3088], ["P", 0.6144, 0.125, 0.3088], ["P", 0.8856, 0.375, 0.3088], ["P", 0.6144, 0.625, 0.3088], ["P", 0.8856, 0.875, 0.3088], ["Ga", 0.0, 0.0, 0.2647], ["In", 0.25, 0.25, 0.2647], ["Ga", 0.0, 0.5, 0.2647], ["In", 0.25, 0.75, 0.2647], ["Ga", 0.5, 0.0, 0.2647], ["In", 0.75, 0.25, 0.2647], ["Ga", 0.5, 0.5, 0.2647], ["In", 0.75, 0.75, 0.2647], ["P", 0.1144, 0.375, 0.2206], ["P", 0.3856, 0.125, 0.2206], ["P", 0.1144, 0.875, 0.2206], ["P", 0.3856, 0.625, 0.2206], ["P", 0.6144, 0.375, 0.2206], ["P", 0.8856, 0.125, 0.2206], ["P", 0.6144, 0.875, 0.2206], ["P", 0.8856, 0.625, 0.2206], ["Ga", 0.0, 0.25, 0.1765], ["In", 0.25, 0.0, 0.1765], ["Ga", 0.0, 0.75, 0.1765], ["In", 0.25, 0.5, 0.1765], ["Ga", 0.5, 0.25, 0.1765], ["In", 0.75, 0.0, 0.1765], ["Ga", 0.5, 0.75, 0.1765], ["In", 0.75, 0.5, 0.1765], ["P", 0.1144, 0.125, 0.1323], ["P", 0.3856, 0.375, 0.1323], ["P", 0.1144, 0.625, 0.1323], ["P", 0.3856, 0.875, 0.1323], ["P", 0.6144, 0.125, 0.1323], ["P", 0.8856, 0.375, 0.1323], ["P", 0.6144, 0.625, 0.1323], ["P", 0.8856, 0.875, 0.1323], ["Ga", 0.0025, 0.0006, 0.0882], ["In", 0.2513, 0.2486, 0.0891], ["Ga", 0.9955, 0.5051, 0.0862], ["In", 0.2503, 0.7482, 0.0867], ["Ga", 0.5089, 0.9936, 0.089], ["In", 0.7604, 0.246, 0.0855], ["Ga", 0.4973, 0.5037, 0.09], ["In", 0.7483, 0.7527, 0.0861], ["P", 0.1263, 0.3842, 0.0445], ["P", 0.3884, 0.1128, 0.0492], ["P", 0.123, 0.8852, 0.0444], ["P", 0.3897, 0.6253, 0.0415], ["P", 0.6195, 0.3887, 0.0494], ["P", 0.905, 0.1233, 0.0397], ["P", 0.6262, 0.887, 0.0383], ["P", 0.8748, 0.6257, 0.0396], ["Ga", 0.0502, 0.2405, 0.0002], ["In", 0.2676, 0.0011, 0.9956], ["Ga", 0.9958, 0.7668, 0.0043], ["In", 0.2793, 0.4788, 0.9967], ["Ga", 0.5098, 0.2465, 0.0157], ["In", 0.7669, 0.0095, 0.9881], ["Ga", 0.5111, 0.7513, 0.9983], ["In", 0.7085, 0.5244, 0.9942], ["O", 0.1079, 0.9415, 0.6147], ["Ge", 0.4727, 0.5356, 0.7335], ["Ge", 0.9882, 0.8624, 0.8285], ["Ge", 0.6851, 0.8689, 0.5318], ["O", 0.6202, 0.5035, 0.7535], ["O", 0.4691, 0.8784, 0.6184], ["O", 0.8549, 0.2426, 0.8742], ["Ge", 0.7727, 0.8295, 0.7062], ["Ge", 0.2358, 0.6092, 0.5154], ["O", 0.2602, 0.4645, 0.851], ["O", 0.2749, 0.4743, 0.5382], ["O", 0.4856, 0.0809, 0.8602], ["O", 0.95, 0.3976, 0.4757], ["O", 0.8177, 0.5357, 0.6627], ["Ge", 0.7101, 0.2513, 0.9469], ["Ge", 0.478, 0.0729, 0.7166], ["Ge", 0.2678, 0.6342, 0.6078], ["O", 0.4054, 0.1031, 0.9467], ["O", 0.0418, 0.0772, 0.9151], ["Ge", 0.5246, 0.5145, 0.6284], ["O", 0.9265, 0.888, 0.9668], ["O", 0.9687, 0.6052, 0.5037], ["Ge", 0.0227, 0.4959, 0.7369], ["O", 0.7615, 0.0834, 0.8141], ["O", 0.2422, 0.7668, 0.7346], ["O", 0.3132, 0.2463, 0.8904], ["O", 0.9075, 0.8695, 0.4542], ["O", 0.7449, 0.9146, 0.7503], ["Ge", 0.1841, 0.0422, 0.5869], ["Ge", 0.2171, 0.6636, 0.6965], ["O", 0.0834, 0.5897, 0.7003], ["Ge", 0.9256, 0.5801, 0.8058], ["O", 0.5071, 0.1023, 0.6637], ["Ge", 0.8325, 0.0249, 0.7713], ["O", 0.87, 0.13, 0.7322], ["Ge", 0.9022, 0.4821, 0.5283], ["Ge", 0.7278, 0.5351, 0.711], ["O", 0.0686, 0.5317, 0.8966], ["O", 0.3509, 0.8875, 0.8807], ["O", 0.9172, 0.9331, 0.8731], ["O", 0.6383, 0.1744, 0.9888], ["O", 0.3329, 0.9139, 0.4605], ["O", 0.1085, 0.1741, 0.5736], ["O", 0.4236, 0.6227, 0.6071], ["Ge", 0.6454, 0.427, 0.547], ["O", 0.8169, 0.1336, 0.9388], ["O", 0.9921, 0.9491, 0.535], ["Ge", 0.0157, 0.9225, 0.9218], ["O", 0.1465, 0.8063, 0.4895], ["O", 0.8984, 0.7365, 0.6021], ["O", 0.9117, 0.8563, 0.6864], ["In", 0.961, 0.7866, 0.5117], ["O", 0.174, 0.2839, 0.4969], ["Ge", 0.0516, 0.2594, 0.5343], ["O", 0.6048, 0.6529, 0.9699], ["Ge", 0.3119, 0.243, 0.9456], ["O", 0.6051, 0.2264, 0.9074], ["O", 0.5865, 0.1344, 0.7466], ["In", 0.6064, 0.3084, 0.7617], ["O", 0.9166, 0.7275, 0.8194], ["O", 0.3942, 0.8474, 0.9691], ["Ge", 0.2912, 0.424, 0.656], ["O", 0.7692, 0.7576, 0.5071], ["O", 0.0825, 0.2919, 0.874], ["O", 0.4081, 0.2861, 0.813], ["Ge", 0.4515, 0.035, 0.6194], ["O", 0.1776, 0.9113, 0.9437], ["O", 0.2572, 0.9993, 0.5397], ["O", 0.8747, 0.5455, 0.752], ["O", 0.6475, 0.6654, 0.6181], ["O", 0.3071, 0.0835, 0.6159], ["O", 0.8122, 0.5322, 0.5713], ["Ge", 0.3895, 0.8086, 0.747], ["O", 0.7472, 0.0057, 0.5164], ["O", 0.2638, 0.6758, 0.9197], ["O", 0.6166, 0.2817, 0.5266], ["O", 0.8646, 0.0588, 0.5975], ["O", 0.7242, 0.69, 0.7184], ["O", 0.2227, 0.3518, 0.7667], ["Ge", 0.883, 0.282, 0.7377], ["O", 0.0857, 0.6526, 0.9771], ["O", 0.6424, 0.9861, 0.9182], ["O", 0.4234, 0.3936, 0.6325], ["O", 0.3835, 0.3899, 0.4619], ["Ge", 0.1655, 0.4123, 0.8892], ["O", 0.4759, 0.6927, 0.7301], ["O", 0.539, 0.5363, 0.5342], ["O", 0.8573, 0.4903, 0.8423], ["In", 0.7698, 0.0579, 0.8755], ["O", 0.6271, 0.4265, 0.6005], ["O", 0.4481, 0.9225, 0.7176], ["O", 0.7553, 0.3562, 0.7197], ["Ge", 0.8775, 0.0494, 0.5448], ["O", 0.0341, 0.7746, 0.9015], ["Ge", 0.2809, 0.9166, 0.8325], ["Ge", 0.5198, 0.6626, 0.5039], ["Ge", 0.8204, 0.3401, 0.8311], ["Ge", 0.3112, 0.2818, 0.7289], ["O", 0.5708, 0.5259, 0.6811], ["Ge", 0.1081, 0.6564, 0.9238], ["Ge", 0.2076, 0.9489, 0.4928], ["O", 0.3805, 0.8508, 0.799], ["O", 0.3656, 0.6729, 0.4938], ["Ge", 0.3166, 0.3542, 0.5089], ["O", 0.4043, 0.3273, 0.98], ["O", 0.9666, 0.9584, 0.7873], ["O", 0.5216, 0.0866, 0.4867], ["O", 0.9195, 0.1839, 0.5159], ["O", 0.699, 0.8758, 0.5847], ["O", 0.3396, 0.1337, 0.7326], ["O", 0.3783, 0.2449, 0.5388], ["Ge", 0.3674, 0.1704, 0.8463], ["O", 0.7479, 0.3954, 0.9511], ["O", 0.6749, 0.3246, 0.8202], ["Ge", 0.5119, 0.1678, 0.5322], ["O", 0.2, 0.4992, 0.6217], ["O", 0.2653, 0.0699, 0.8257], ["O", 0.5343, 0.0804, 0.5755], ["O", 0.9171, 0.3054, 0.7905], ["O", 0.6733, 0.8835, 0.6679], ["O", 0.4472, 0.364, 0.7279], ["O", 0.1241, 0.054, 0.4624], ["O", 0.2323, 0.3945, 0.9394], ["Ge", 0.6104, 0.8192, 0.625], ["Ge", 0.807, 0.6214, 0.6172], ["O", 0.3924, 0.5329, 0.7828], ["O", 0.2275, 0.7303, 0.6477], ["In", 0.9343, 0.9081, 0.6267], ["O", 0.7605, 0.4295, 0.5083], ["O", 0.2347, 0.3047, 0.6819], ["O", 0.0059, 0.3931, 0.5551], ["O", 0.1703, 0.5825, 0.4656], ["O", 0.202, 0.6856, 0.5613], ["O", 0.068, 0.5348, 0.7882], ["Ge", 0.318, 0.4156, 0.8045], ["Ge", 0.5286, 0.0896, 0.9126], ["O", 0.9868, 0.3017, 0.9535], ["Ge", 0.9819, 0.22, 0.9081], ["O", 0.1418, 0.8506, 0.8327], ["O", 0.3222, 0.5407, 0.6955], ["O", 0.5446, 0.8111, 0.5178], ["Ge", 0.301, 0.824, 0.926], ["O", 0.5843, 0.618, 0.457], ["O", 0.1973, 0.1732, 0.9761], ["O", 0.0038, 0.3566, 0.7148]]}, "structure_after_r2scan": {"lattice_angstrom": [[11.355, 0.0, 0.0], [0.0, 11.355, 0.0], [0.0, 0.0, 32.174]], "sites_fractional": [["Ga", 0.9981, 0.9788, 0.4295], ["In", 0.2024, 0.2125, 0.4361], ["Ga", 0.0203, 0.5146, 0.4466], ["In", 0.2556, 0.7443, 0.4364], ["Ga", 0.4671, 0.0012, 0.4457], ["In", 0.7941, 0.2888, 0.4588], ["Ga", 0.4917, 0.4876, 0.4339], ["In", 0.753, 0.7567, 0.4404], ["P", 0.1064, 0.3738, 0.3961], ["P", 0.3784, 0.1312, 0.3977], ["P", 0.1208, 0.8622, 0.3886], ["P", 0.3846, 0.6199, 0.3919], ["P", 0.627, 0.3591, 0.4029], ["P", 0.8826, 0.1351, 0.4025], ["P", 0.6016, 0.8795, 0.4027], ["P", 0.8894, 0.6227, 0.3998], ["Ga", 0.9944, 0.2493, 0.3526], ["In", 0.2534, 0.0014, 0.3512], ["Ga", 0.9949, 0.7434, 0.351], ["In", 0.2447, 0.4932, 0.3518], ["Ga", 0.5029, 0.2508, 0.3542], ["In", 0.7458, 0.0026, 0.3569], ["Ga", 0.5014, 0.7518, 0.3529], ["In", 0.7494, 0.4956, 0.3555], ["P", 0.1144, 0.125, 0.3088], ["P", 0.3856, 0.375, 0.3088], ["P", 0.1144, 0.625, 0.3088], ["P", 0.3856, 0.875, 0.3088], ["P", 0.6144, 0.125, 0.3088], ["P", 0.8856, 0.375, 0.3088], ["P", 0.6144, 0.625, 0.3088], ["P", 0.8856, 0.875, 0.3088], ["Ga", 0.0, 0.0, 0.2647], ["In", 0.25, 0.25, 0.2647], ["Ga", 0.0, 0.5, 0.2647], ["In", 0.25, 0.75, 0.2647], ["Ga", 0.5, 0.0, 0.2647], ["In", 0.75, 0.25, 0.2647], ["Ga", 0.5, 0.5, 0.2647], ["In", 0.75, 0.75, 0.2647], ["P", 0.1144, 0.375, 0.2206], ["P", 0.3856, 0.125, 0.2206], ["P", 0.1144, 0.875, 0.2206], ["P", 0.3856, 0.625, 0.2206], ["P", 0.6144, 0.375, 0.2206], ["P", 0.8856, 0.125, 0.2206], ["P", 0.6144, 0.875, 0.2206], ["P", 0.8856, 0.625, 0.2206], ["Ga", 0.0, 0.25, 0.1765], ["In", 0.25, 0.0, 0.1765], ["Ga", 0.0, 0.75, 0.1765], ["In", 0.25, 0.5, 0.1765], ["Ga", 0.5, 0.25, 0.1765], ["In", 0.75, 0.0, 0.1765], ["Ga", 0.5, 0.75, 0.1765], ["In", 0.75, 0.5, 0.1765], ["P", 0.1144, 0.125, 0.1323], ["P", 0.3856, 0.375, 0.1323], ["P", 0.1144, 0.625, 0.1323], ["P", 0.3856, 0.875, 0.1323], ["P", 0.6144, 0.125, 0.1323], ["P", 0.8856, 0.375, 0.1323], ["P", 0.6144, 0.625, 0.1323], ["P", 0.8856, 0.875, 0.1323], ["Ga", 0.002, 0.0001, 0.0888], ["In", 0.2488, 0.2502, 0.089], ["Ga", 0.9937, 0.5055, 0.0865], ["In", 0.249, 0.7489, 0.0869], ["Ga", 0.507, 0.9945, 0.0891], ["In", 0.7568, 0.248, 0.0859], ["Ga", 0.4956, 0.5052, 0.0898], ["In", 0.7462, 0.7526, 0.086], ["P", 0.1202, 0.3835, 0.0446], ["P", 0.3822, 0.1102, 0.0497], ["P", 0.1197, 0.8836, 0.0446], ["P", 0.3848, 0.6238, 0.0413], ["P", 0.615, 0.388, 0.0491], ["P", 0.9013, 0.1233, 0.0414], ["P", 0.62, 0.885, 0.0385], ["P", 0.8696, 0.6214, 0.0397], ["Ga", 0.0429, 0.2377, 0.001], ["In", 0.263, 0.9972, 0.9951], ["Ga", 0.9912, 0.7628, 0.0059], ["In", 0.2694, 0.4793, 0.9966], ["Ga", 0.5013, 0.2454, 0.0165], ["In", 0.7649, 0.0081, 0.992], ["Ga", 0.5044, 0.7492, 0.998], ["In", 0.7035, 0.5218, 0.9929], ["O", 0.0968, 0.9328, 0.6164], ["Ge", 0.4466, 0.5272, 0.7338], ["Ge", 0.9689, 0.854, 0.8294], ["Ge", 0.6846, 0.8621, 0.5319], ["O", 0.5929, 0.4951, 0.7549], ["O", 0.4612, 0.8707, 0.6161], ["O", 0.836, 0.2314, 0.8748], ["Ge", 0.7543, 0.8173, 0.7061], ["Ge", 0.2338, 0.6031, 0.5156], ["O", 0.2356, 0.4567, 0.8512], ["O", 0.2726, 0.4699, 0.5396], ["O", 0.4676, 0.0798, 0.8599], ["O", 0.9461, 0.3913, 0.4747], ["O", 0.7936, 0.5165, 0.6647], ["Ge", 0.6961, 0.2444, 0.948], ["Ge", 0.4573, 0.0644, 0.7168], ["Ge", 0.2502, 0.6261, 0.608], ["O", 0.3911, 0.0986, 0.9473], ["O", 0.0275, 0.07, 0.9164], ["Ge", 0.5025, 0.5013, 0.6293], ["O", 0.919, 0.8844, 0.9693], ["O", 0.9651, 0.5978, 0.505], ["Ge", 0.9974, 0.4865, 0.7372], ["O", 0.7385, 0.0705, 0.8145], ["O", 0.2182, 0.7592, 0.7344], ["O", 0.2926, 0.2399, 0.8913], ["O", 0.9052, 0.8672, 0.4532], ["O", 0.7241, 0.902, 0.7502], ["Ge", 0.1747, 0.0328, 0.5885], ["Ge", 0.193, 0.6546, 0.6967], ["O", 0.0594, 0.5802, 0.7007], ["Ge", 0.9064, 0.5699, 0.8069], ["O", 0.4971, 0.0921, 0.6648], ["Ge", 0.8095, 0.0137, 0.7715], ["O", 0.8452, 0.1198, 0.7327], ["Ge", 0.896, 0.4722, 0.5261], ["Ge", 0.7008, 0.5229, 0.7119], ["O", 0.0515, 0.524, 0.8996], ["O", 0.3357, 0.8813, 0.8802], ["O", 0.9021, 0.9239, 0.8746], ["O", 0.6314, 0.1702, 0.9915], ["O", 0.3335, 0.9133, 0.462], ["O", 0.1056, 0.1698, 0.5762], ["O", 0.4055, 0.6136, 0.6092], ["Ge", 0.6498, 0.4289, 0.5503], ["O", 0.8026, 0.1255, 0.9395], ["O", 0.988, 0.9384, 0.5363], ["Ge", 0.0044, 0.9153, 0.923], ["O", 0.1455, 0.8041, 0.4895], ["O", 0.8883, 0.7117, 0.6067], ["O", 0.8943, 0.8437, 0.6872], ["In", 0.9613, 0.7804, 0.5085], ["O", 0.1716, 0.2796, 0.4988], ["Ge", 0.0484, 0.2517, 0.5359], ["O", 0.6011, 0.6529, 0.9702], ["Ge", 0.2994, 0.2401, 0.9467], ["O", 0.586, 0.2229, 0.9103], ["O", 0.5603, 0.1259, 0.7492], ["In", 0.5788, 0.3003, 0.7646], ["O", 0.9003, 0.7168, 0.8216], ["O", 0.3836, 0.8422, 0.9688], ["Ge", 0.2671, 0.4153, 0.6562], ["O", 0.7693, 0.7511, 0.5072], ["O", 0.0608, 0.2851, 0.8753], ["O", 0.3865, 0.2814, 0.8136], ["Ge", 0.4438, 0.0272, 0.6196], ["O", 0.1661, 0.9052, 0.9437], ["O", 0.2508, 0.9931, 0.5417], ["O", 0.8514, 0.536, 0.7539], ["O", 0.6331, 0.6544, 0.6192], ["O", 0.298, 0.0714, 0.6181], ["O", 0.794, 0.5122, 0.5716], ["Ge", 0.3656, 0.8016, 0.7464], ["O", 0.7449, 0.9995, 0.5177], ["O", 0.2517, 0.6691, 0.9199], ["O", 0.6202, 0.2799, 0.5317], ["O", 0.8597, 0.045, 0.5987], ["O", 0.7032, 0.6782, 0.7181], ["O", 0.1978, 0.338, 0.7676], ["Ge", 0.8569, 0.272, 0.7386], ["O", 0.0823, 0.6476, 0.9792], ["O", 0.6235, 0.9797, 0.9166], ["O", 0.4002, 0.382, 0.6339], ["O", 0.383, 0.3879, 0.4638], ["Ge", 0.1461, 0.4033, 0.8908], ["O", 0.4517, 0.6844, 0.7311], ["O", 0.5423, 0.5388, 0.5373], ["O", 0.8402, 0.4794, 0.8437], ["In", 0.7542, 0.046, 0.8758], ["O", 0.6078, 0.4177, 0.6029], ["O", 0.4253, 0.9142, 0.7169], ["O", 0.7281, 0.3469, 0.7222], ["Ge", 0.8758, 0.0414, 0.5459], ["O", 0.0187, 0.766, 0.904], ["Ge", 0.2614, 0.9106, 0.8329], ["Ge", 0.5187, 0.6591, 0.5047], ["Ge", 0.7998, 0.3305, 0.8323], ["Ge", 0.2863, 0.272, 0.7289], ["O", 0.5458, 0.5171, 0.6823], ["Ge", 0.0962, 0.6493, 0.9253], ["Ge", 0.2068, 0.9464, 0.4936], ["O", 0.3583, 0.8472, 0.7981], ["O", 0.364, 0.6689, 0.4954], ["Ge", 0.3156, 0.3495, 0.5105], ["O", 0.3933, 0.3242, 0.9809], ["O", 0.9441, 0.948, 0.7878], ["O", 0.5242, 0.0891, 0.4882], ["O", 0.9192, 0.1746, 0.5176], ["O", 0.6978, 0.8605, 0.5851], ["O", 0.3167, 0.1241, 0.7312], ["O", 0.3779, 0.2399, 0.5399], ["Ge", 0.3464, 0.1655, 0.847], ["O", 0.7366, 0.3883, 0.9508], ["O", 0.6532, 0.317, 0.8222], ["Ge", 0.5146, 0.1672, 0.5345], ["O", 0.1787, 0.4921, 0.6215], ["O", 0.2442, 0.0641, 0.8272], ["O", 0.5304, 0.0762, 0.5774], ["O", 0.8934, 0.2929, 0.7913], ["O", 0.6561, 0.8728, 0.6681], ["O", 0.4215, 0.3549, 0.7289], ["O", 0.1225, 0.0513, 0.4636], ["O", 0.2183, 0.3893, 0.9403], ["Ge", 0.6007, 0.8087, 0.6239], ["Ge", 0.7885, 0.6031, 0.6193], ["O", 0.3638, 0.5253, 0.7825], ["O", 0.2061, 0.721, 0.6479], ["In", 0.9236, 0.8896, 0.6267], ["O", 0.7534, 0.4273, 0.5058], ["O", 0.2077, 0.2984, 0.6826], ["O", 0.996, 0.3852, 0.5554], ["O", 0.1678, 0.5792, 0.4662], ["O", 0.1921, 0.6791, 0.5608], ["O", 0.0474, 0.5244, 0.7882], ["Ge", 0.2915, 0.4075, 0.8045], ["Ge", 0.5123, 0.0847, 0.9122], ["O", 0.9723, 0.2938, 0.9547], ["Ge", 0.9625, 0.2106, 0.9096], ["O", 0.1225, 0.8445, 0.8344], ["O", 0.2979, 0.5317, 0.6961], ["O", 0.544, 0.809, 0.5169], ["Ge", 0.2889, 0.8176, 0.926], ["O", 0.5826, 0.6138, 0.4579], ["O", 0.1875, 0.1692, 0.978], ["O", 0.9769, 0.3472, 0.7155]]}, "definitions": "The barrier for holes is the channel's valence edge less the insulator's, and that for electrons is the insulator's conduction edge less the channel's. By our own rule, the glass's valence edge passes over one filled level for every 20 anions, which in oxides usually puts it 0.2 to 0.7 eV under the highest, and with nitrogen can put it further. Its conduction edge passes over up to as many empty levels that are spread over fewer than ten atoms.", "run_times": ["r²SCAN and HSE06 on the channel's crystal in our DFT code (8 atoms): 85 s on 16 vCPUs (Intel Xeon).", "melt, quench and vibrations of the glass with PET-MAD, 6 runs (115 atoms): 875 to 4,370 s each on 4 vCPUs (AMD EPYC, Intel Xeon).", "r²SCAN relaxation of the glass in our DFT code, 6 runs (115 atoms): 143 to 921 s each on 16 vCPUs (AMD EPYC, Intel Xeon).", "levels of the glass in our DFT code, once with HSE06 and twice with dielectric-dependent PBE0, 6 runs (115 atoms): 534 to 955 s each on 16 vCPUs (AMD EPYC, Intel Xeon).", "melt and quench of the insulator on the channel with PET-MAD, 10 runs (233 atoms): 832 to 1,341 s each on 16 vCPUs (AMD EPYC, Intel Xeon).", "r²SCAN relaxation of the stack in our DFT code, 10 runs (233 atoms): 201 to 411 s each on 16 vCPUs (AMD EPYC, Intel Xeon)."]}